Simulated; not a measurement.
{"material": "a (001) superlattice of rutile TiO₂ and HfO₂, with 3 and 3 planes of cations in turn, stress-free", "wanted": "its permittivity, soft modes and gap, as a capacitor's dielectric", "series": ["a (001) superlattice of rutile TiO₂ and another oxide, with 3 and 3 planes of cations in turn, stress-free: that oxide changes", "a (001) superlattice of rutile TiO₂ and HfO₂, stress-free: the number of planes of each changes", "a (hkl) superlattice of rutile TiO₂ and HfO₂, with 3 and 3 planes of cations in turn, stress-free: the layers' plane changes"], "method": "Plane-wave PAW DFT in VASP 6.6.1 (a patched build, r10), at 0 K and without spin, in a neutral periodic cell, Ti₆Hf₆O₂₄. It has a cutoff of 600 eV, mostly the GW potentials, a correction for Pulay stress, and 8 k-points, moved a quarter of a step off Γ. The learned potential PET-MAD searched for distortions from 34 shaken starts, and PBEsol relaxed its lowest minimum. Each functional relaxed the atoms and the lattice itself, and went on downhill wherever a vibration at Γ was unstable, alone or with a strain, whose stiffness was taken from the learned potential. So only distortions with this cell's period were tried. Force constants are by central differences: along all 105 directions in PBEsol, and along the soft and polar ones (17 in r²SCAN+rVV10 and 19 in the LDA) in the others, with PBEsol's between the rest. Optical permittivities and Born charges are by perturbation theory, which VASP doesn't have for meta-GGAs. So each permittivity that is labelled r²SCAN+rVV10 has that functional's structure and forces, but PBEsol's optical part and Born charges on that structure. For fields of 1 MV/cm, the atoms are relaxed at fixed strain under the field's forces on their zero-field Born charges, with the symmetry that the field leaves. Gaps are on a finer mesh through Γ. A hybrid's is for the r²SCAN+rVV10 structure, as PBEsol's gap there plus the hybrid's change from it on a coarse mesh. The dielectric-dependent hybrid is PBE0 with its share of exact exchange set to 1 over PBEsol's mean optical permittivity there.", "definitions": "Permittivities are relative and at fixed strain, for one domain with classical ions at 0 K, and have no part from moving walls, hopping defects or carriers. a, b and c are the conventional axes of the ideal rutile structure, as this cell deforms them. Where it shears them, values along a, b and c are along the three perpendicular directions that lie nearest to them. A mean is a third of the trace. A numerical range is for every force constant being 0.1 eV/Å² stiffer or softer, and a permittivity is given as over a value where a direction that carries a dipole is too flat to resolve. The permittivity between two fields is the change in electric displacement over the change in field, each applied to the relaxed cell. An axis's soft mode is the lowest transverse vibration that gives at least a tenth of the ions' permittivity along it, or else the one that gives most. Where several give about a tenth, a slight change in the forces can change which that is. A negative frequency is an imaginary one. A polar distortion is one that allows a polarisation which the ions on their ideal sites wouldn't, and may be only a dopant's off-centring. Shifts are from the nearest ideal sites, less the anions' mean shift. Their polarisation has no part from the electrons, and includes that of the atoms that move around a dopant or vacancy, which isn't ferroelectricity. Space groups hold within 0.012 Å, and coordinations are Hoppe's effective ones. A cell's framework is the bonds of the cations on Ti's sites, up to 1.3 times each one's mean length. The cell counts as its phase while it keeps most of the ideal framework's bonds, gains few others, and keeps roughly its shape, so it may be tilted, distorted, or rebuilt around a dopant.", "known_errors": ["Against measurements, where the first method is judged by marks that were set beforehand. In these checks alone, a cell with any polar distortion counts as having a 1/ε of 0, since none of the measured crystals is ferroelectric.", "1/ε of rutile, anatase, SnO₂ and GeO₂ at room temperature, in r²SCAN+rVV10, PBEsol and the LDA: 7 values are off by a mean 27%, 31% and 21%, or with signs −23%, −31% and −19% (mark 20%). That misses.", "1/ε of rutile, titanates and BaZrO₃ under 50 K, in r²SCAN+rVV10, PBEsol and the LDA: 6 values are off by a mean 32%, 49% and 31%, or with signs −27%, −49% and −2.7% (mark 20%). That misses.", "1/ε between undoped oxides or their axes, in r²SCAN+rVV10, PBEsol and the LDA: 20 changes are off by 23%, 24% and 26% of their mean size (mark 50%); the sign is right in 20, 20 and 20 of 20 (mark 80%). That passes. Scored again afterwards, with each polar cell's own permittivity: 20 changes are off by 24%, 26% and 26% of their mean size; the sign is right in 20, 19 and 20 of 20.", "SrTiO₃'s permittivity between ±1 MV/cm at room temperature, from a fit that is probably extrapolated, and which of two directions in rutile a field lowers more, in r²SCAN+rVV10, PBEsol and the LDA: 1 value is off by 39%, 54% and 17%, or with signs 39%, 54% and 17% (mark 30%); the sign is right in 1, 1 and 1 of 1 (mark 100%). That misses.", "Undoped oxides' soft modes at room temperature, in r²SCAN+rVV10, PBEsol and the LDA: 11 values are off by a mean 17%, 27% and 15%, or with signs −14%, −27% and −9% (mark 15%). That misses.", "Undoped oxides' lattice constants at room temperature, in r²SCAN+rVV10, PBEsol and the LDA: 12 values are off by a mean 0.2%, 0.3% and 1.2%, or with signs −0.2%, −0.3% and −1.2% (mark 0.5%). That passes.", "Undoped oxides' optical permittivity, which for the first method is PBEsol's on its structure, in r²SCAN+rVV10, PBEsol and the LDA: 7 values are off by a mean 15%, 16% and 15%, or with signs 15%, 16% and 15% (mark 10%). That misses.", "Undoped oxides' gaps, mostly optical ones, in HSE06, the dielectric-dependent hybrid, r²SCAN+rVV10, PBEsol and the LDA: 18 values are off by a mean 8%, 6%, 29%, 42% and 40%, or with signs −2.6%, 3.0%, −29%, −42% and −40% (mark 10%); 11 changes are off by 38%, 20%, 38%, 48% and 43% of their mean size (mark 50%); the sign is right in 10, 11, 10, 9 and 10 of 11 (mark 80%). That passes.", "No superlattice has a check against measurements.", "Undoped rutile TiO₂ is much too soft here. Its permittivity in r²SCAN+rVV10 is about 270 along a and 440 along c, against a measured 90 and 167 at room temperature, and 115 and 251 at 4 K (Samara and Peercy). So it probably turns polar too readily with strain or dopants. In PBEsol even the stress-free crystal distorts, by its vibration at (½, ½, ¼), which the real one doesn't.", "A ferroelectric cell's permittivity is that of one frozen domain. So a dopant or strain that makes it more polar can lower it here, and yet raise it at room temperature, by bringing the Curie point nearer. No such permittivity has a check against measurements.", "A finer k-mesh moved a soft mode's force constant by up to 0.1 eV/Å² in rutile, anatase and SrTiO₃, which is about 3% of a permittivity of 100, and 30% of one of 1,000. Equivalent axes can differ by as much. Four cases were repeated whole on finer meshes, which moved their gaps by under 1%.", "In the first 63 repeats in Quantum ESPRESSO, with other potentials, PBEsol's 1/ε differed by a median 3%. Soft crystals differed more: KTaO₃'s permittivity was about 330 here and 2,500 there, and BaO's 109 and 75.", "The learned potential slightly favours polar forms. Of the first 135 cells that were searched again from another seed, two ended lower, by 1 and 4 meV per formula unit. "], "doubts": ["Some of these results are doubtful; see the notes after them."], "static_permittivity_normal_to_the_layers": {"r²SCAN+rVV10": 63.0, "PBEsol": 69.6, "LDA": 63.1}, "static_permittivity_along_a_b_c": {"r²SCAN+rVV10": [94.0, 135, 63.0], "PBEsol": [68.2, 90.6, 69.6], "LDA": [303, 303, 63.1]}, "mean_static_permittivity": {"r²SCAN+rVV10": 97.5, "PBEsol": 76.1, "LDA": 223}, "principal_static_permittivities": {"r²SCAN+rVV10": [59.1, 63.0, 170], "PBEsol": [47.8, 69.6, 111], "LDA": [63.1, 71.0, 540]}, "optical_permittivity_along_a_b_c": {"PBEsol on the r²SCAN+rVV10 structure": [5.7, 5.76, 6.52], "PBEsol": [5.6, 5.68, 6.48], "LDA": [5.82, 5.82, 6.59]}, "normal to the layers": {"static_permittivity's_numerical_range": {"r²SCAN+rVV10": [61.8, 64.2], "PBEsol": [68.0, 71.2], "LDA": [62.0, 64.2]}, "permittivity_between_fields_of_±1_MV_per_cm": {"r²SCAN+rVV10": 62.4, "PBEsol": 68.8, "LDA": 62.6}, "polarisation_gained_in_each_field_uC_per_cm2": {"r²SCAN+rVV10": [5.44, 5.44], "PBEsol": [6.0, 6.0], "LDA": [5.46, 5.46]}, "energy_stored_in_each_field_J_per_cm3": {"r²SCAN+rVV10": [2.69, 2.69], "PBEsol": [2.97, 2.97], "LDA": [2.71, 2.71]}}, "soft_mode_along_a_b_c_per_cm": {"r²SCAN+rVV10": [64, 64, 94], "PBEsol": [82, 72, 90], "LDA": [38, 38, 93]}, "its_share_of_the_ions'_permittivity": {"r²SCAN+rVV10": [0.25, 0.56, 0.2], "PBEsol": [0.15, 0.2, 0.2], "LDA": [0.78, 0.78, 0.17]}, "the_cell's_lowest_and_highest_optical_vibration_per_cm": {"PBEsol": [45, 808]}, "gap_eV": {"r²SCAN+rVV10": 2.67, "PBEsol": 2.35, "LDA": 2.26, "HSE06": 3.88, "dielectric-dependent hybrid": 3.83}, "dielectric-dependent_hybrid's_share_of_exact_exchange": 0.167, "space_group": {"r²SCAN+rVV10": "Pm, with a polar distortion", "PBEsol": "Pm, with a polar distortion", "LDA": "Amm2, with a polar distortion"}, "a_b_c_A": {"r²SCAN+rVV10": [4.715, 4.711, 3.089], "PBEsol": [4.728, 4.721, 3.081], "LDA": [4.68, 4.68, 3.061]}, "angles_deg": {"r²SCAN+rVV10": [90.0, 90.0, 90.3], "PBEsol": [90.0, 90.0, 90.3], "LDA": [90.0, 90.0, 90.3]}, "volume_per_formula_unit_A3": {"r²SCAN+rVV10": 34.3, "PBEsol": 34.39, "LDA": 33.52}, "mean_polar_shift_of_Ti_along_a_b_c_A": {"r²SCAN+rVV10": [0.092, -0.015, 0.0], "PBEsol": [0.115, -0.017, 0.0], "LDA": [0.047, -0.047, 0.0]}, "polarisation_of_the_ions'_shifts_by_formal_charges_uC_per_cm2": {"r²SCAN+rVV10": 8.1, "PBEsol": 10.0, "LDA": 5.3}, "saddles_that_it_left": {"PBEsol": ["Amm2, with a vibration of 46i per cm, for a gain of 0.17 meV per formula unit"]}, "what_explains_them_in_r²SCAN+rVV10": {"by_element": {"Ti": {"mean_bond_A": 1.964, "shortest_bond_A": 1.904, "coordination": 5.8, "largest_shift_A": 0.14, "mean_PBEsol_born_charge_along_a_b_c_e": [5.88, 6.04, 6.18]}, "Hf": {"mean_bond_A": 2.07, "shortest_bond_A": 2.036, "coordination": 6.0, "largest_shift_A": 0.08, "mean_PBEsol_born_charge_along_a_b_c_e": [5.41, 5.39, 7.34]}, "O": {"largest_shift_A": 0.13, "mean_PBEsol_born_charge_along_a_b_c_e": [-2.82, -2.86, -3.38]}}, "framework's_bonds": {"ideal": 72, "lost": 0, "new": 0}, "valence_edge": {"over_the_mean_potential_at_the_oxygen_cores_eV": 122.52, "elements'_shares": {"O": 0.98}}, "conduction_edge": {"over_the_mean_potential_at_the_oxygen_cores_eV": 125.18, "elements'_shares": {"Ti": 0.88, "Hf": 0.06, "O": 0.06}}}, "changes": {"from": "rutile TiO₂, stress-free", "1000 over the mean static permittivity": {"r²SCAN+rVV10": 7.2, "PBEsol": 11.0, "LDA": 0.4, "methods_agree_on_the_sign": "yes"}, "the gap, in eV": {"r²SCAN+rVV10": 0.46, "PBEsol": 0.48, "LDA": 0.42, "HSE06": 0.48, "dielectric-dependent hybrid": 0.83, "methods_agree_on_the_sign": "yes"}}, "r²SCAN+rVV10_structure": {"cell_A": [[4.715, -0.011, 0.0], [-0.011, 4.711, 0.0], [0.0, 0.0, 18.532]], "fractional_positions": {"Ti": "0.0126 0.0000 0.0043; 0.5242 0.4914 0.0833; 0.0126 0.0000 0.1624; 0.0126 0.0000 0.5043; 0.5242 0.4914 0.5833; 0.0126 0.0000 0.6624", "Hf": "0.4979 0.4995 0.2456; 0.9915 0.0052 0.3333; 0.4979 0.4995 0.4210; 0.4979 0.4995 0.7456; 0.9915 0.0052 0.8333; 0.4979 0.4995 0.9210", "O": "0.2982 0.2996 0.0064; 0.6966 0.6986 0.0067; 0.1886 0.8097 0.0833; 0.8038 0.1959 0.0833; 0.2982 0.2996 0.1602; 0.6966 0.6986 0.1600; 0.1871 0.8103 0.2439; 0.8062 0.1914 0.2438; 0.3037 0.3057 0.3333; 0.6910 0.6933 0.3333; 0.1871 0.8103 0.4227; 0.8062 0.1914 0.4229; 0.2982 0.2996 0.5064; 0.6966 0.6986 0.5067; 0.1886 0.8097 0.5833; 0.8038 0.1959 0.5833; 0.2982 0.2996 0.6602; 0.6966 0.6986 0.6600; 0.1871 0.8103 0.7439; 0.8062 0.1914 0.7438; 0.3037 0.3057 0.8333; 0.6910 0.6933 0.8333; 0.1871 0.8103 0.9227; 0.8062 0.1914 0.9229"}}, "notes_on_the_results": {"doubts": ["The functionals end in different space groups, which adds to their differences.", "In r²SCAN+rVV10, PBEsol and the LDA the cell is polar, so its permittivity may be a frozen ferroelectric's, and far from that at room temperature."]}, "run_times": ["a search with the learned potential PET-MAD (36 atoms): 137 s on 16 vCPUs (AMD EPYC).", "PBEsol relaxation in VASP, 4 runs (36 atoms): 128 to 1,215 s each on 32 vCPUs (AMD EPYC, Intel Xeon).", "PBEsol forces on displaced atoms in VASP, 5 runs (36 atoms): 1,961 to 2,895 s each on 32 vCPUs (AMD EPYC, Intel Xeon).", "r²SCAN+rVV10 relaxation in VASP (36 atoms): 1,254 s on 32 vCPUs (Intel Xeon).", "PBEsol permittivity and Born charges by perturbation theory in VASP, 2 runs (36 atoms): 979 to 1,398 s each on 32 vCPUs (AMD EPYC).", "r²SCAN+rVV10 forces on displaced atoms in VASP, 3 runs (36 atoms): 979 to 1,369 s each on 32 vCPUs (AMD EPYC, Intel Xeon).", "r²SCAN+rVV10 relaxation under constant forces in VASP (36 atoms): 1,103 s on 32 vCPUs (AMD EPYC).", "r²SCAN+rVV10 levels on a fine mesh in VASP (36 atoms): 898 s on 32 vCPUs (AMD EPYC).", "PBEsol relaxation under constant forces in VASP (36 atoms): 348 s on 32 vCPUs (AMD EPYC).", "PBEsol levels on a fine mesh in VASP, 2 runs (36 atoms): 287 to 624 s each on 32 vCPUs (AMD EPYC, Intel Xeon).", "LDA relaxation in VASP (36 atoms): 889 s on 32 vCPUs (AMD EPYC).", "LDA forces on displaced atoms in VASP, 2 runs (36 atoms): 133 to 622 s each on 32 vCPUs (AMD EPYC, Intel Xeon).", "LDA permittivity and Born charges by perturbation theory in VASP (36 atoms): 1,583 s on 32 vCPUs (Intel Xeon).", "LDA relaxation under constant forces in VASP (36 atoms): 261 s on 32 vCPUs (AMD EPYC).", "LDA levels on a fine mesh in VASP (36 atoms): 487 s on 32 vCPUs (AMD EPYC).", "HSE06 single point in VASP (36 atoms): 2,648 s on 32 vCPUs (AMD EPYC).", "dielectric-dependent hybrid single point in VASP (36 atoms): 2,153 s on 32 vCPUs (AMD EPYC)."]}